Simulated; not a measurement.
{"film": "amorphous Hf₂Si₂O₅N₂", "guest": "Zr", "method": "Plane-wave PAW DFT in our DFT code, at Γ, in fixed periodic cells with one added atom of the guest. Many starts were proposed by a learned potential, and r²SCAN found every structure here, with a cutoff of 330 eV, coarse grids and a held total spin. Energies are single points at those structures, with a free spin and the program's search for lower electronic states, in r²SCAN, r²SCAN+rVV10 and PBEsol at 570 eV, and in HSE06 and DD-PBE0 at 510 eV. (The cutoffs are smooth, and the program's warnings quote their upper ends, 10% higher.) Another method may prefer another site, spin or path than r²SCAN's. DD-PBE0 is PBE0 with 1/ε∞ of exact exchange, here 0.27. A full shell with a wide gap was tested for a magnetic state only in r²SCAN. There is no spin–orbit coupling, and no thermal or zero-point term. A cell's highest filled and lowest empty Kohn–Sham levels are given where they lie at the guest, shifted for its images, which can put them outside the gap.", "cells": "The film is modelled by 6 periodic cells, with no surface, which were chosen from 12 for a low energy, a wide gap and few dangling bonds. First the learned potential PET-MAD-S 1.6 quenched them from the melt at a median rate of about 70 K/ps, with springs to keep hot anions from pairing. r²SCAN, in an earlier build of our DFT code, then aged each by keeping whichever of over 100 local disturbances lowered it, and r²SCAN+rVV10 relaxed it to zero stress. This record uses 2 of them.", "check_against_measurements": "We found no measured energy of solution or charge level to check these against. Ten ions' bonds in silica, two silicate glasses and As₂Se₃ were a mean of 3.7% from those in X-ray absorption, and mostly too long, which missed our mark of 3%. The measured ions have compensating charges nearby, which these lack, and six are in a glass of another composition.", "known_errors": "Cells scatter by a median 0.14 eV, and in 10 trials another seed's first search moved the stablest energy by a mean of 0.15 eV (each about 6% of a typical one), and at worst by 0.65 eV. In cells four times as large, 9 energies at charge +1 moved by a mean of 0.02 eV (about 1%), 16 at +2 by 0.10 eV (2%), and 10 at higher charges by 0.25 eV (5%), and at worst by 0.53 eV. About a tenth of charged sites have a potential that is centred away from the guest, and can be further off. VASP's r²SCAN, at the same structures, differed from 21 energies of solution by a mean of 0.04 eV (1.5%). A search twice as hard found a site over 0.1 eV lower for 16 of 81 charges, and ended that much higher for 3. Real films have rarer and deeper sites, and other defects, than a few small cells do, and their density may differ.", "film_alone": {"atoms_in_a_cell": {"Hf": 20, "N": 20, "O": 50, "Si": 20}, "density_g_per_cm3": 6.31, "r²SCAN_permittivity_at_Γ_as_a_median_of_three_cells": {"static": 11.9, "optical": 3.76}, "gap_at_Γ_eV": {"r²SCAN": 3.48, "r²SCAN+rVV10": 3.44, "PBEsol": 3.03, "HSE06": 4.38, "DD-PBE0": 5.3}}, "definitions": "An energy of solution is that of moving one atom from its own crystal (hcp Zr, relaxed in each semilocal method on a dense mesh), or from the vacuum, to the lowest site found in a cell. Any electrons go to or from the middle of that method's gap. A real contact sets another Fermi level, and each eV higher adds the charge × 1 eV, so a negative energy needn't mean that the metal dissolves. A charge is the whole cell's, and needn't be the guest's oxidation state. Its images are corrected by Kumagai and Oba's scheme. Charges from 0 to +4 were tried. A learned potential relaxed over 100 starts in a cell, in its voids and its bonds, and at each charge r²SCAN relaxed the lowest few and some others. In cell 2 r²SCAN also started from low sites found there for Hf. In cell 1 r²SCAN also started from low sites found there for Hf. The guest replaces no atom, so a slow reaction with the film could end lower. A charge has values only if r²SCAN leaves no loose electron, hole or spin in the film in at least half of the cells, though the film's own bonds may take up or give a pair of electrons. A level under 0 or over the gap lies in a band. Two of the film's atoms count as bonded up to 0.33 Å over their covalent radii's sum, unless both are Si, Ge, B or P and they share two or more N, O or C neighbours. A bond is listed as broken or made only if their distance also changes by over 0.5 Å, and a metal's contacts with metals, Si or Ge aren't listed.", "stablest_charge_at_mid-gap": {"r²SCAN": "+4", "r²SCAN+rVV10": "+4", "PBEsol": "+4", "HSE06": "+4", "DD-PBE0": "+4"}, "its_mean_energy_of_solution_eV": {"from_its_crystal": {"r²SCAN": -2.61, "r²SCAN+rVV10": -2.87, "PBEsol": -2.5}, "from_the_free_atom": {"r²SCAN": -8.28, "r²SCAN+rVV10": -8.83, "PBEsol": -9.29, "HSE06": -8.83, "DD-PBE0": -8.97}}, "references'_moments_μB": {"the_free_atom": 4.0}, "mean_charge_levels_over_the_valence_edge_eV": {"r²SCAN": {"+4/+2": 1.94, "+2/0": 2.5}, "r²SCAN+rVV10": {"+4/+2": 1.9, "+2/0": 2.49}, "PBEsol": {"+4/+2": 1.61, "+2/0": 2.26}, "HSE06": {"+4/+2": 2.57, "+2/0": 3.1}, "DD-PBE0": {"+4/+2": 3.07, "+2/0": 3.58}}, "methods_agree_on": {"the_stablest_charge": true, "the_sign_from_its_crystal": true, "the_sign_from_the_free_atom": true}, "by_charge": {"0": {"mean_from_its_crystal_eV": {"r²SCAN": -0.69, "r²SCAN+rVV10": -0.96, "PBEsol": -0.82}, "mean_from_the_free_atom_eV": {"r²SCAN": -6.35, "r²SCAN+rVV10": -6.92, "PBEsol": -7.61, "HSE06": -6.25, "DD-PBE0": -6.27}, "r²SCAN_lowest_sites": {"cell 1": {"from_its_crystal_eV": -0.55, "film's_bonds_changed": {"broken": {"Hf–O": 6, "Hf–N": 2, "Si–N": 1, "Si–O": 2}, "made": {"Hf–N": 3, "Hf–O": 4, "Si–N": 1, "Si–O": 2}}, "neighbours_Å": "O 1.97, O 2.08, O 2.09, N 2.11, N 2.24, N 2.95", "guest's_Bader_charge_e": 2.6, "cell's_moment_μB": 0, "atoms_within_3.6_Å_of_the_guest_xyz": "O 0.91 1.74 -0.18; O -1.54 0.21 1.38; O 1.95 -0.51 -0.55; N -0.88 -0.22 -1.91; N 0.19 -1.90 1.17; N 1.58 0.02 2.49; O -2.48 -1.97 -0.05; O -0.10 2.25 2.30; Si 1.03 -1.60 2.66; Hf 3.05 1.31 -0.32; Hf -2.05 -1.73 2.09; Hf -2.64 -1.20 -1.81; Si -0.27 0.04 -3.46; Si 3.07 -1.62 -0.94"}, "cell 2": {"from_its_crystal_eV": -0.82, "film's_bonds_changed": {"broken": {"Hf–O": 4, "Si–O": 5}, "made": {"Hf–O": 5, "Si–O": 3}}, "neighbours_Å": "O 2.04, O 2.16, O 2.20, O 2.22, O 2.30, O 2.72, Si 2.77, Si 3.07", "guest's_Bader_charge_e": 2.43, "cell's_moment_μB": 0, "highest_filled_level": {"over_the_film's_valence_edge_eV": 1.03, "share_on_the_guest": 0.2}, "atoms_within_3.6_Å_of_the_guest_xyz": "O 2.00 0.10 -0.39; O 0.22 1.03 1.88; O -2.01 0.68 -0.58; O 0.13 2.20 -0.25; O 0.54 -1.88 -1.21; O 1.52 -1.24 1.88; Si -1.84 -1.88 0.87; Si -0.92 -0.06 -2.92; Hf -1.26 2.40 -1.71; Hf 2.50 -1.51 -1.72; Hf -0.48 3.06 1.49; Hf 1.23 0.13 3.31; Si -3.53 0.20 -0.19; Si 3.37 0.93 -0.65"}}}, "+2": {"mean_from_its_crystal_eV": {"r²SCAN": -2.21, "r²SCAN+rVV10": -2.5, "PBEsol": -2.31}, "mean_from_the_free_atom_eV": {"r²SCAN": -7.88, "r²SCAN+rVV10": -8.46, "PBEsol": -9.1, "HSE06": -8.07, "DD-PBE0": -8.14}, "r²SCAN_lowest_sites": {"cell 1": {"from_its_crystal_eV": -2.25, "charge_correction_in_that_eV": 0.47, "film's_bonds_changed": {"broken": {"Hf–O": 6, "Hf–N": 2, "Si–N": 1, "Si–O": 2}, "made": {"Hf–O": 5, "Hf–N": 1, "Si–N": 1, "Si–O": 2}}, "neighbours_Å": "O 2.00, O 2.07, N 2.08, O 2.11, N 2.21, N 3.04", "guest's_Bader_charge_e": 2.61, "cell's_moment_μB": 0, "atoms_within_3.6_Å_of_the_guest_xyz": "O 0.89 1.78 -0.15; O -1.47 0.26 1.44; N -0.86 -0.16 -1.89; O 2.01 -0.39 -0.52; N 0.24 -1.85 1.19; N 1.65 0.11 2.55; O -2.40 -1.91 -0.03; Si 1.04 -1.48 2.68; O -0.05 2.35 2.36; Hf 3.03 1.42 -0.10; Hf -2.61 -1.14 -1.79; Hf -2.01 -1.70 2.12; Si -0.23 0.11 -3.44; Si 3.09 -1.55 -0.87; Si -0.10 -3.48 0.76"}, "cell 2": {"from_its_crystal_eV": -2.17, "charge_correction_in_that_eV": 0.68, "film's_bonds_changed": {"broken": {"Hf–O": 2, "Si–O": 2}, "made": {"Hf–O": 3, "Si–O": 1}}, "neighbours_Å": "O 2.05, O 2.07, O 2.09, O 2.16, O 2.18, O 2.37, O 2.46, O 2.94", "guest's_Bader_charge_e": 2.63, "cell's_moment_μB": 0, "highest_filled_level": {"over_the_film's_valence_edge_eV": 0.4, "share_on_the_guest": 0.02}, "lowest_empty_level": {"over_the_film's_valence_edge_eV": 2.69, "share_on_the_guest": 0.42}, "atoms_within_3.6_Å_of_the_guest_xyz": "O 1.79 -0.21 -0.98; O 1.22 1.38 0.94; O -0.05 1.45 -1.50; O -0.56 -0.20 2.08; O -1.87 -1.11 -0.03; O -1.67 1.58 0.60; O 0.21 -2.36 0.64; Si 1.57 1.04 -2.24; O -0.04 -2.16 -2.00; Hf -1.47 -1.92 1.90; Hf 3.08 0.07 0.73; Hf -0.57 3.19 -0.41; Hf -0.76 1.78 2.73; O 2.30 -0.92 2.28; Si 0.06 -3.29 -0.77; Si -3.17 1.47 -0.21; Si -3.10 -1.21 -1.12; N -3.17 0.47 -1.61"}}}, "+4": {"mean_from_its_crystal_eV": {"r²SCAN": -2.61, "r²SCAN+rVV10": -2.87, "PBEsol": -2.5}, "mean_from_the_free_atom_eV": {"r²SCAN": -8.28, "r²SCAN+rVV10": -8.83, "PBEsol": -9.29, "HSE06": -8.83, "DD-PBE0": -8.97}, "r²SCAN_lowest_sites": {"cell 1": {"from_its_crystal_eV": -3.01, "charge_correction_in_that_eV": 1.8, "film's_bonds_changed": {"broken": {"Hf–O": 6, "Hf–N": 2, "Si–N": 1, "Si–O": 2}, "made": {"Hf–N": 2, "Hf–O": 5, "Si–N": 1, "Si–O": 2}}, "neighbours_Å": "O 1.99, N 2.07, O 2.09, O 2.14, N 2.21, N 2.98", "guest's_Bader_charge_e": 2.63, "cell's_moment_μB": 0, "atoms_within_3.6_Å_of_the_guest_xyz": "O 0.89 1.78 -0.08; N -0.86 -0.18 -1.87; O -1.45 0.26 1.48; O 2.04 -0.36 -0.54; N 0.19 -1.86 1.16; N 1.62 0.08 2.51; O -2.54 -1.92 -0.01; Si 0.99 -1.52 2.66; Hf 3.01 1.44 0.03; Hf -2.08 -1.67 2.10; O -0.03 2.40 2.41; Hf -2.58 -1.23 -1.84; Si -0.25 0.09 -3.43; Si 3.02 -1.61 -0.90; Si -0.18 -3.50 0.75"}, "cell 2": {"charge_correction_in_that_eV": 2.01, "film's_bonds_changed": {"broken": {"Hf–O": 14, "Si–N": 1, "Si–O": 2}, "made": {"Hf–O": 8, "Hf–N": 1, "Si–O": 4}}, "neighbours_Å": "O 1.89, O 2.07, O 2.11, O 2.20, O 2.21, O 2.26", "guest's_Bader_charge_e": 2.72, "cell's_moment_μB": 0, "atoms_within_3.6_Å_of_the_guest_xyz": "O -0.67 0.70 -1.62; O 0.72 1.85 0.58; O 1.60 -0.90 -1.04; O -0.27 -0.29 2.17; O -2.07 0.38 0.70; O -1.15 -1.95 0.06; O 2.21 -1.47 1.63; Si -0.39 -3.11 -0.81; Hf -2.09 -1.67 1.90; Si -3.16 0.97 -0.34; Si 2.20 2.46 0.40; Si -1.84 0.61 -2.77; Si 1.50 -1.76 -2.50; N 0.03 -2.58 -2.32; O 0.93 -3.44 0.09"}}}}, "charges_with_no_value": {"+1": "In r²SCAN an electron lies in the film, away from the guest, in most or all of the cells.", "+3": "In r²SCAN an electron lies in the film, away from the guest, in most or all of the cells."}, "doubts": ["Some of these results are doubtful; see the notes after them."], "notes_on_the_results": {"doubts": ["At charge 0 in cell 1, in r²SCAN, r²SCAN+rVV10, PBEsol and HSE06, an electron lies in the film, away from the guest.", "At charge +2 in cell 1, in r²SCAN, r²SCAN+rVV10, PBEsol and HSE06, an electron lies in the film, away from the guest."]}, "run_times": ["the guest's starting places, by geometry alone, 2 runs: 9 to 10 s each on 4 vCPUs (AMD EPYC 9755).", "relaxations with a learned potential, and not DFT, 20 runs (111 atoms): 5 to 33 s each on one shared H100.", "relaxations at each charge, in r²SCAN at the searches' cutoff, in our DFT code, 2 runs (111 atoms): 146 to 176 s each on one H100.", "relaxations at each charge, in r²SCAN at the searches' cutoff, in our DFT code, 12 runs (111 atoms): 35 to 2,237 s each on 4 vCPUs (AMD EPYC, AMD EPYC 9755).", "relaxations of the film with the guest taken out, in r²SCAN at the searches' cutoff, in our DFT code, 9 runs (110 atoms): 239 to 2,294 s each on 4 vCPUs (AMD EPYC 9755).", "single points in r²SCAN, with the search for lower states, in our DFT code, 9 runs (110 atoms): 114 to 543 s each on 8 vCPUs (AMD EPYC 9755).", "single points in r²SCAN, then r²SCAN+rVV10, then PBEsol, with the search for lower states, in our DFT code, 12 runs (110 to 111 atoms): 100 to 789 s each on 8 vCPUs (AMD EPYC, AMD EPYC 9755).", "single points in HSE06, then DD-PBE0, with the search for lower states, in our DFT code, 2 runs (110 atoms): 17 to 23 s each on one H200.", "single points in HSE06, then DD-PBE0, with the search for lower states, in our DFT code, 10 runs (111 atoms): 18 to 52 s each on one H100.", "the free atom in r²SCAN, in our DFT code (1 atoms): 1,480 s on 8 vCPUs (AMD EPYC 9755).", "the free atom in r²SCAN+rVV10, in our DFT code (1 atoms): 1,393 s on 8 vCPUs (AMD EPYC 9755).", "the free atom in PBEsol, in our DFT code (1 atoms): 1,204 s on 8 vCPUs (AMD EPYC 9755).", "the free atom in HSE06, in our DFT code (1 atoms): 2,988 s on 8 vCPUs (AMD EPYC 9755).", "the free atom in DD-PBE0, in our DFT code (1 atoms): 1,433 s on 8 vCPUs (AMD EPYC 9755).", "the guest's own crystal, relaxed in r²SCAN, in our DFT code (2 atoms): 22 s on 8 vCPUs (AMD EPYC 9755).", "the guest's own crystal, relaxed in r²SCAN+rVV10, in our DFT code (2 atoms): 23 s on 8 vCPUs (AMD EPYC 9755).", "the guest's own crystal, relaxed in PBEsol, in our DFT code (2 atoms): 19 s on 8 vCPUs (AMD EPYC 9755)."]}